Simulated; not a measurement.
{"formula": "C9H10NO12Tb", "space_group": "P-1", "property": "band gap", "method": {"name": "HSE06, without phonons or spin–orbit coupling", "program": "our DFT code", "known_error": "In our tests on crystals other than halides to which it gave 4 to 6 eV, HSE06 missed 14 measured band gaps by 0.4 eV on average, nearly always too narrow, and 28 edges of absorption by as much, either way."}, "notes": ["Real 4f levels can lie within the gap, and absorb light below it.", "Coordinates of k are in the reciprocal axes of the conventional cell.", "The remaining notes are on the crystal's structure and ground state.", "Tb is calculated as trivalent, with its 4f electrons held in the core, so their moment and levels are left out. Its PAW file is pslibrary's, regenerated with an added f projector that was set by agreement with VASP."], "values": {"band_gap_eV": 4.61, "gap_type": "indirect", "valence_top_at": "zone-boundary point k = (0, 0, 0.5)", "conduction_bottom_at": "zone-boundary point k = (0, 0.5, 0)", "least_direct_gap_eV": 4.74, "least_direct_gap_at": "zone-boundary point k = (0, 0.5, 0.5)"}, "structure": {"cell": {"a": 8.632, "b": 8.814, "c": 9.268, "alpha": 77.37, "beta": 81.16, "gamma": 70.31}, "sites": [["N", "2i", 0.0669, 0.2296, 0.4582], ["H", "2i", 0.2028, 0.6148, 0.0032], ["H", "2i", 0.178, 0.9822, 0.9205], ["H", "2i", 0.2205, 1.0382, 0.0574], ["H", "2i", 0.2439, 0.4666, 0.8322], ["H", "2i", 0.372, 0.6745, 0.3458], ["H", "2i", 0.407, 0.3254, 0.0095], ["H", "2i", 0.3572, 0.5771, 0.8141], ["H", "2i", 0.401, 0.0713, 0.8387], ["H", "2i", 0.4326, 0.1671, 0.6793], ["H", "2i", 0.4431, 0.8433, 0.9626], ["Tb", "2i", 0.354, 0.165, 0.3301], ["C", "2i", 0.009, 0.1154, 0.2699], ["C", "2i", 0.0313, 0.299, 0.5776], ["C", "2i", 0.049, 0.8053, 0.595], ["C", "2i", 0.1254, 0.6658, 0.3467], ["C", "2i", 0.1663, 0.5844, 0.2139], ["C", "2i", 0.1714, 0.3354, 0.6248], ["C", "2i", 0.2102, 0.7712, 0.5285], ["C", "2i", 0.2482, 0.7011, 0.4014], ["C", "2i", 0.3431, 0.8086, 0.587], ["O", "2i", 0.0898, 0.927, 0.7821], ["O", "2i", 0.1427, 0.4014, 0.7354], ["O", "2i", 0.1552, 0.6824, 0.0873], ["O", "2i", 0.1601, 0.0985, 0.2234], ["O", "2i", 0.219, 0.4344, 0.2286], ["O", "2i", 0.2652, 1.0016, 0.962], ["O", "2i", 0.3023, 0.51, 0.8897], ["O", "2i", 0.3085, 0.2931, 0.5464], ["O", "2i", 0.3729, 0.9412, 0.5316], ["O", "2i", 0.4326, 0.7027, 0.6797], ["O", "2i", 0.4473, 0.2213, 0.0769], ["O", "2i", 0.4885, 0.0799, 0.7574]], "relaxed_in": "r²SCAN+rVV10", "starting_structure": "a measured one from the Crystallography Open Database"}, "ground_state": {"method": "r²SCAN+rVV10", "program": "our DFT code", "energy_above_hull_meV_per_atom": 101, "band_gap_eV": 3.49, "magnetic_order_without_4f_moments": "none"}, "notes_on_the_results": {"notes": ["The remaining notes are on the crystal's structure and ground state.", "Tb's filled 4f level can really lie above the anions' bands, and narrow the gap greatly. Tb₂O₃'s measured optical gap is 3.8 eV (quoted by Gillen et al., arXiv:1208.0503), while in our test HSE06 gave 5.1 with Tb's 4f shell frozen."]}, "run_times": {"this_property": ["Our DFT code, HSE06 single point with band energies (66 atoms, 8 k-points, bands at 7 k-points): 8.4 min on 16 vCPUs (AMD EPYC)."]}}